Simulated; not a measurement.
{"material": "rutile TiO₂ with 1 Be for Ti and 2 Sb for Ti in 16 formula units, in the lowest arrangement found, stress-free", "wanted": "its permittivity, soft modes and gap, as a capacitor's dielectric", "series": ["rutile TiO₂ with 1 Be for Ti in 16 formula units, made neutral, in the lowest arrangement found, stress-free: what makes it neutral changes", "rutile TiO₂ with 1 Be for Ti and 2 M for Ti in 16 formula units, in the lowest arrangement found, stress-free: M changes", "rutile TiO₂ with n times 1 Be for Ti and 2 Sb for Ti, in the lowest arrangement found, stress-free: the share changes", "rutile TiO₂ with 1 M for Ti and 2 Sb for Ti in 16 formula units, in the lowest arrangement found, stress-free: M changes"], "method": "Plane-wave PAW DFT in VASP 6.6.1 (a patched build, r10), at 0 K and without spin, in a neutral periodic cell, Ti₁₃BeSb₂O₃₂. It has a cutoff of 600 eV, mostly the GW potentials, a correction for Pulay stress, and 8 k-points, moved a quarter of a step off Γ. The learned potential PET-MAD relaxed all 27 distinct arrangements of the added and missing atoms. It then searched for distortions from 201 shaken starts, and PBEsol relaxed its lowest 6 minima and went on from the lowest. The arrangements had two searches, of which the second and longer favoured symmetric ones, and replaced the first only if PBEsol put it 3 meV per formula unit lower. Each functional relaxed the atoms and the lattice itself, and went on downhill wherever a vibration at Γ was unstable, alone or with a strain, whose stiffness was taken from the learned potential. So only distortions with this cell's period were tried. Force constants are by central differences: along all 141 directions in PBEsol, and along the soft and polar ones (14 in r²SCAN+rVV10 and 16 in the LDA) in the others, with PBEsol's between the rest. Optical permittivities and Born charges are by perturbation theory, which VASP doesn't have for meta-GGAs. So each permittivity that is labelled r²SCAN+rVV10 has that functional's structure and forces, but PBEsol's optical part and Born charges on that structure. For fields of 1 MV/cm, the atoms are relaxed at fixed strain under the field's forces on their zero-field Born charges, with the symmetry that the field leaves. Gaps are on a finer mesh through Γ. A hybrid's is for the r²SCAN+rVV10 structure, as PBEsol's gap there plus the hybrid's change from it on a coarse mesh. The dielectric-dependent hybrid is PBE0 with its share of exact exchange set to 1 over PBEsol's mean optical permittivity there.", "definitions": "Permittivities are relative and at fixed strain, for one domain with classical ions at 0 K, and have no part from moving walls, hopping defects or carriers. a, b and c are the conventional axes of the ideal rutile structure, as this cell deforms them. Where it shears them, values along a, b and c are along the three perpendicular directions that lie nearest to them. A mean is a third of the trace. A numerical range is for every force constant being 0.1 eV/Å² stiffer or softer, and a permittivity is given as over a value where a direction that carries a dipole is too flat to resolve. The permittivity between two fields is the change in electric displacement over the change in field, each applied to the relaxed cell. An axis's soft mode is the lowest transverse vibration that gives at least a tenth of the ions' permittivity along it, or else the one that gives most. Where several give about a tenth, a slight change in the forces can change which that is. A negative frequency is an imaginary one. A polar distortion is one that allows a polarisation which the ions on their ideal sites wouldn't, and may be only a dopant's off-centring. Shifts are from the nearest ideal sites, less the anions' mean shift. Their polarisation has no part from the electrons, and includes that of the atoms that move around a dopant or vacancy, which isn't ferroelectricity. Space groups hold within 0.012 Å, and coordinations are Hoppe's effective ones. A cell's framework is the bonds of the cations on Ti's sites, up to 1.3 times each one's mean length. The cell counts as its phase while it keeps most of the ideal framework's bonds, gains few others, and keeps roughly its shape, so it may be tilted, distorted, or rebuilt around a dopant.", "known_errors": ["Against measurements, where the first method is judged by marks that were set beforehand. In these checks alone, a cell with any polar distortion counts as having a 1/ε of 0, since none of the measured crystals is ferroelectric.", "1/ε of rutile, anatase, SnO₂ and GeO₂ at room temperature, in r²SCAN+rVV10, PBEsol and the LDA: 7 values are off by a mean 27%, 31% and 21%, or with signs −23%, −31% and −19% (mark 20%). That misses.", "1/ε of rutile, titanates and BaZrO₃ under 50 K, in r²SCAN+rVV10, PBEsol and the LDA: 6 values are off by a mean 32%, 49% and 31%, or with signs −27%, −49% and −2.7% (mark 20%). That misses.", "1/ε between undoped oxides or their axes, in r²SCAN+rVV10, PBEsol and the LDA: 20 changes are off by 23%, 24% and 26% of their mean size (mark 50%); the sign is right in 20, 20 and 20 of 20 (mark 80%). That passes. Scored again afterwards, with each polar cell's own permittivity: 20 changes are off by 24%, 26% and 26% of their mean size; the sign is right in 20, 19 and 20 of 20.", "1/ε with doping or alloying, in rutile, perovskites and MgO, where Al in rutile has only a sign, in r²SCAN+rVV10, PBEsol and the LDA: 7 changes are off by 132%, 122% and 136% of their mean size (mark 50%); the sign is right in 8, 5 and 7 of 10 (mark 80%). That misses. Scored again afterwards, with each polar cell's own permittivity: 7 changes are off by 62%, 72% and 63% of their mean size; the sign is right in 8, 6 and 7 of 10.", "SrTiO₃'s permittivity between ±1 MV/cm at room temperature, from a fit that is probably extrapolated, and which of two directions in rutile a field lowers more, in r²SCAN+rVV10, PBEsol and the LDA: 1 value is off by 39%, 54% and 17%, or with signs 39%, 54% and 17% (mark 30%); the sign is right in 1, 1 and 1 of 1 (mark 100%). That misses.", "Undoped oxides' soft modes at room temperature, in r²SCAN+rVV10, PBEsol and the LDA: 11 values are off by a mean 17%, 27% and 15%, or with signs −14%, −27% and −9% (mark 15%). That misses.", "Undoped oxides' lattice constants at room temperature, in r²SCAN+rVV10, PBEsol and the LDA: 12 values are off by a mean 0.2%, 0.3% and 1.2%, or with signs −0.2%, −0.3% and −1.2% (mark 0.5%). That passes.", "Undoped oxides' optical permittivity, which for the first method is PBEsol's on its structure, in r²SCAN+rVV10, PBEsol and the LDA: 7 values are off by a mean 15%, 16% and 15%, or with signs 15%, 16% and 15% (mark 10%). That misses.", "Undoped oxides' gaps, mostly optical ones, in HSE06, the dielectric-dependent hybrid, r²SCAN+rVV10, PBEsol and the LDA: 18 values are off by a mean 8%, 6%, 29%, 42% and 40%, or with signs −2.6%, 3.0%, −29%, −42% and −40% (mark 10%); 11 changes are off by 38%, 20%, 38%, 48% and 43% of their mean size (mark 50%); the sign is right in 10, 11, 10, 9 and 10 of 11 (mark 80%). That passes.", "Undoped rutile TiO₂ is much too soft here. Its permittivity in r²SCAN+rVV10 is about 270 along a and 440 along c, against a measured 90 and 167 at room temperature, and 115 and 251 at 4 K (Samara and Peercy). So it probably turns polar too readily with strain or dopants. In PBEsol even the stress-free crystal distorts, by its vibration at (½, ½, ¼), which the real one doesn't.", "A ferroelectric cell's permittivity is that of one frozen domain. So a dopant or strain that makes it more polar can lower it here, and yet raise it at room temperature, by bringing the Curie point nearer. No such permittivity has a check against measurements.", "A finer k-mesh moved a soft mode's force constant by up to 0.1 eV/Å² in rutile, anatase and SrTiO₃, which is about 3% of a permittivity of 100, and 30% of one of 1,000. Equivalent axes can differ by as much. Four cases were repeated whole on finer meshes, which moved their gaps by under 1%.", "In the first 63 repeats in Quantum ESPRESSO, with other potentials, PBEsol's 1/ε differed by a median 3%. Soft crystals differed more: KTaO₃'s permittivity was about 330 here and 2,500 there, and BaO's 109 and 75.", "A doped cell is one arrangement, and not an average over them. So the arrangement, and the cell's shape, can decide the sign of a change, and of a trend with the share.", "The learned potential slightly favours polar forms. Of the first 135 cells that were searched again from another seed, two ended lower, by 1 and 4 meV per formula unit. "], "doubts": ["Some of these results are doubtful; see the notes after them."], "static_permittivity_along_a_b_c": {"r²SCAN+rVV10": [89.9, 89.3, 144], "PBEsol": [100, 92.4, 212], "LDA": [82.9, 81.6, 134]}, "mean_static_permittivity": {"r²SCAN+rVV10": 108, "PBEsol": 135, "LDA": 99.6}, "principal_static_permittivities": {"r²SCAN+rVV10": [72.0, 107, 144], "PBEsol": [71.9, 120, 213], "LDA": [65.6, 98.7, 134]}, "optical_permittivity_along_a_b_c": {"PBEsol on the r²SCAN+rVV10 structure": [6.29, 6.3, 7.42], "PBEsol": [6.23, 6.24, 7.4], "LDA": [6.32, 6.33, 7.44]}, "along c (the most polarisable axis in PBEsol)": {"static_permittivity's_numerical_range": {"r²SCAN+rVV10": [136, 154], "PBEsol": [191, 240], "LDA": [127, 142]}, "permittivity_between_fields_of_±1_MV_per_cm": {"r²SCAN+rVV10": 128, "PBEsol": 160, "LDA": 121}, "polarisation_gained_in_each_field_uC_per_cm2": {"r²SCAN+rVV10": [11.13, 11.32], "PBEsol": [13.91, 14.24], "LDA": [10.66, 10.65]}, "energy_stored_in_each_field_J_per_cm3": {"r²SCAN+rVV10": [5.28, 5.39], "PBEsol": [6.19, 6.34], "LDA": [5.05, 5.06]}}, "soft_mode_along_a_b_c_per_cm": {"r²SCAN+rVV10": [80, 80, 77], "PBEsol": [73, 73, 61], "LDA": [90, 81, 83]}, "its_share_of_the_ions'_permittivity": {"r²SCAN+rVV10": [0.13, 0.34, 0.46], "PBEsol": [0.31, 0.32, 0.6], "LDA": [0.29, 0.32, 0.42]}, "the_cell's_lowest_and_highest_optical_vibration_per_cm": {"PBEsol": [61, 859]}, "gap_eV": {"r²SCAN+rVV10": 2.38, "PBEsol": 2.0, "LDA": 1.97, "HSE06": 3.57, "dielectric-dependent hybrid": 3.37}, "dielectric-dependent_hybrid's_share_of_exact_exchange": 0.15, "space_group": {"r²SCAN+rVV10": "P1, with a polar distortion", "PBEsol": "P1, with a polar distortion", "LDA": "P1, with a polar distortion"}, "a_b_c_A": {"r²SCAN+rVV10": [4.64, 4.595, 2.959], "PBEsol": [4.654, 4.608, 2.952], "LDA": [4.612, 4.562, 2.93]}, "angles_deg": {"r²SCAN+rVV10": [90.0, 90.1, 90.0], "PBEsol": [90.0, 90.1, 90.0], "LDA": [90.0, 90.1, 90.0]}, "volume_per_formula_unit_A3": {"r²SCAN+rVV10": 31.54, "PBEsol": 31.65, "LDA": 30.82}, "mean_polar_shift_of_Ti_along_a_b_c_A": {"r²SCAN+rVV10": [-0.01, -0.025, -0.016], "PBEsol": [-0.02, -0.026, -0.016], "LDA": [-0.008, -0.027, -0.017]}, "polarisation_of_the_ions'_shifts_by_formal_charges_uC_per_cm2": {"r²SCAN+rVV10": 10.9, "PBEsol": 9.9, "LDA": 11.9}, "what_explains_them_in_r²SCAN+rVV10": {"by_element": {"Ti": {"mean_bond_A": 1.946, "shortest_bond_A": 1.794, "coordination": 5.7, "largest_shift_A": 0.24, "mean_PBEsol_born_charge_along_a_b_c_e": [5.7, 5.68, 7.09]}, "Sb": {"mean_bond_A": 1.976, "shortest_bond_A": 1.91, "coordination": 5.9, "largest_shift_A": 0.13, "mean_PBEsol_born_charge_along_a_b_c_e": [5.92, 5.78, 5.31]}, "Be": {"mean_bond_A": 1.636, "shortest_bond_A": 1.596, "coordination": 3.8, "largest_shift_A": 1.53, "mean_PBEsol_born_charge_along_a_b_c_e": [1.67, 2.33, 2.33]}, "O": {"largest_shift_A": 0.27, "mean_PBEsol_born_charge_along_a_b_c_e": [-2.74, -2.74, -3.29]}}, "framework's_bonds": {"ideal": 96, "lost": 3, "new": 1}, "valence_edge": {"over_the_mean_potential_at_the_oxygen_cores_eV": 122.73, "elements'_shares": {"O": 0.98}}, "conduction_edge": {"over_the_mean_potential_at_the_oxygen_cores_eV": 125.11, "elements'_shares": {"Ti": 0.92, "O": 0.06}}}, "changes": {"from": "rutile TiO₂, stress-free", "1000 over the mean static permittivity": {"r²SCAN+rVV10": 6.2, "PBEsol": 5.3, "LDA": 5.9, "methods_agree_on_the_sign": "yes"}, "the permittivity between fields of ±1 MV/cm along the most polarisable axis": {"r²SCAN+rVV10": -176.0, "PBEsol": -255.0, "LDA": -151.0, "methods_agree_on_the_sign": "yes"}, "the gap, in eV": {"r²SCAN+rVV10": 0.17, "PBEsol": 0.13, "LDA": 0.13, "HSE06": 0.17, "dielectric-dependent hybrid": 0.37, "methods_agree_on_the_sign": "yes"}}, "r²SCAN+rVV10_structure": {"cell_A": [[4.633, 4.595, 5.915], [4.644, 4.592, -5.921], [-4.636, 4.595, -5.912]], "fractional_positions": {"Ti": "0.1316 0.3830 0.0053; 0.3816 0.1208 0.0138; 0.1235 0.8588 0.5053; 0.9999 0.4834 0.5115; 0.3721 0.6250 0.4922; 0.2520 0.2482 0.5041; 0.6153 0.3802 0.4857; 0.4961 0.9892 0.5118; 0.8599 0.1229 0.4933; 0.6249 0.8607 0.0122; 0.4793 0.5222 0.9945; 0.8843 0.6208 0.0049; 0.7494 0.7434 0.5052", "Sb": "0.0121 0.9880 0.0013; 0.7451 0.2531 0.9987", "Be": "0.2178 0.9113 0.8111", "O": "0.1193 0.0743 0.5463; 0.2256 0.2820 0.6972; 0.4779 0.0268 0.6979; 0.0257 0.4642 0.3096; 0.0923 0.5854 0.0092; 0.2755 0.2172 0.3096; 0.1540 0.1499 0.9992; 0.3485 0.3460 0.0036; 0.6034 0.0930 0.0099; 0.0313 0.9706 0.7983; 0.2705 0.7344 0.8012; 0.1502 0.6503 0.5047; 0.3495 0.8433 0.5092; 0.5216 0.4730 0.8076; 0.2290 0.7716 0.2173; 0.4052 0.3966 0.5059; 0.6031 0.5888 0.5108; 0.7806 0.2132 0.8090; 0.4938 0.5056 0.2116; 0.6557 0.1441 0.5069; 0.8534 0.3396 0.5122; 0.7290 0.2792 0.2016; 0.9786 0.0281 0.1990; 0.7240 0.7747 0.6973; 0.9740 0.5283 0.6975; 0.5251 0.9671 0.3057; 0.3922 0.9202 0.9747; 0.7715 0.7179 0.3053; 0.6479 0.6557 0.9976; 0.8518 0.8431 0.0057; 0.8994 0.4002 0.9977; 0.8959 0.9049 0.4897"}}, "notes_on_the_results": {"doubts": ["The rutile cell is partly rebuilt, since its framework has 1 bond that the ideal phase lacks.", "In r²SCAN+rVV10, PBEsol and the LDA the cell is polar, so its permittivity may be a frozen ferroelectric's, and far from that at room temperature."]}, "run_times": ["a search with the learned potential PET-MAD, 3 runs (48 atoms): 282 to 318 s each on 16 vCPUs (AMD EPYC).", "a search with the learned potential PET-MAD, 3 runs (48 atoms): 256 to 399 s each on 32 vCPUs (AMD EPYC, Intel Xeon).", "PBEsol relaxation in VASP, 22 runs (48 atoms): 147 to 896 s each on 32 vCPUs (AMD EPYC, Intel Xeon).", "PBEsol forces on displaced atoms in VASP, 35 runs (48 atoms): 1,081 to 3,150 s each on 32 vCPUs (AMD EPYC, Intel Xeon).", "r²SCAN+rVV10 relaxation in VASP, 5 runs (48 atoms): 564 to 1,478 s each on 32 vCPUs (AMD EPYC, Intel Xeon).", "PBEsol permittivity and Born charges by perturbation theory in VASP, 3 runs (48 atoms): 2,689 to 5,964 s each on 32 vCPUs (AMD EPYC, Intel Xeon).", "r²SCAN+rVV10 forces on displaced atoms in VASP, 16 runs (48 atoms): 768 to 2,798 s each on 32 vCPUs (AMD EPYC, Intel Xeon).", "r²SCAN+rVV10 relaxation under constant forces in VASP, 4 runs (48 atoms): 1,643 to 2,454 s each on 32 vCPUs (AMD EPYC, Intel Xeon).", "r²SCAN+rVV10 levels on a fine mesh in VASP (48 atoms): 1,633 s on 32 vCPUs (AMD EPYC).", "PBEsol relaxation under constant forces in VASP, 2 runs (48 atoms): 1,117 to 1,164 s each on 32 vCPUs (AMD EPYC).", "PBEsol levels on a fine mesh in VASP, 4 runs (48 atoms): 590 to 1,032 s each on 32 vCPUs (AMD EPYC, Intel Xeon).", "LDA relaxation in VASP, 3 runs (48 atoms): 210 to 555 s each on 32 vCPUs (AMD EPYC, Intel Xeon).", "LDA forces on displaced atoms in VASP, 12 runs (48 atoms): 201 to 1,740 s each on 32 vCPUs (AMD EPYC, Intel Xeon).", "LDA permittivity and Born charges by perturbation theory in VASP (48 atoms): 2,587 s on 32 vCPUs (AMD EPYC).", "LDA relaxation under constant forces in VASP, 2 runs (48 atoms): 676 to 740 s each on 32 vCPUs (AMD EPYC).", "LDA levels on a fine mesh in VASP (48 atoms): 1,081 s on 32 vCPUs (AMD EPYC).", "HSE06 single point in VASP, 3 runs (48 atoms): 1,552 to 2,536 s each on 32 vCPUs (AMD EPYC, Intel Xeon).", "dielectric-dependent hybrid single point in VASP (48 atoms): 1,530 s on 32 vCPUs (AMD EPYC)."]}